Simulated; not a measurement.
{"formula": "SrTa2O6", "space_group": "Pnma", "property": "elastic stiffness", "method": {"name": "r²SCAN, from the stresses under strains of about 1% with the atoms relaxed, at 0 K", "program": "dft", "known_error": "In our tests of r²SCAN on semiconductors and insulators without moments, the bulk modulus was typically 6% from the measured one (167 crystals), and the shear modulus 4%, mostly too high (57)."}, "notes": ["The constants are the independent ones, in Voigt's notation, with x along a and y in the plane of a and b.", "The first three moduli are a polycrystal's, as Hill's means of Reuss's and Voigt's bounds, and they give the sound speeds and the Debye temperature. The hydrostatic bulk modulus is a single crystal's, in the limit of zero pressure. The minimum conductivity is Cahill's estimate of what vibrations alone would carry in the same solid fully disordered, at high temperature, and isn't the crystal's.", "An elastically stable crystal can still have unstable vibrations.", "The values leave out spin–orbit coupling.", "The remaining notes are on the crystal's structure and ground state.", "In a wide-gap oxide of Ti, V, Nb, Ta, Mo or W, the gap in r²SCAN is typically 0 to 15% below the measured edge of absorption, by our tests."], "values": {"bulk_modulus_GPa": 137, "shear_modulus_GPa": 81.9, "young_modulus_GPa": 205, "poisson_ratio": 0.25, "elastically_stable": true, "elastic_constants_GPa": {"C11": 235, "C12": 50.4, "C13": 110, "C22": 346, "C23": 63.7, "C33": 215, "C44": 88.5, "C55": 78.5, "C66": 68.8}, "density_g_per_cm3": 7.64, "hydrostatic_bulk_modulus_GPa": 137, "bulk_modulus_bounds_GPa": [137, 138], "shear_modulus_bounds_GPa": [78.6, 85.3], "universal_anisotropy_index": 0.44, "bulk_over_shear_modulus": 1.68, "young_moduli_along_x_y_z_GPa": [178, 326, 159], "linear_compressibilities_along_x_y_z_per_TPa": [2.54, 2.01, 2.76], "longitudinal_sound_speed_km_per_s": 5.68, "transverse_sound_speed_km_per_s": 3.28, "mean_sound_speed_km_per_s": 3.64, "debye_temperature_K": 458, "minimum_lattice_thermal_conductivity_W_per_m_K": 1.2}, "structure": {"cell": {"a": 11.044, "b": 7.639, "c": 5.625}, "sites": [["Sr", "4c", 0.0395, 0.25, 0.0378], ["Ta", "8d", 0.1425, 0.5043, 0.5355], ["O", "4c", 0.1459, 0.25, 0.4699], ["O", "4c", 0.3702, 0.25, 0.1384], ["O", "8d", 0.0242, 0.5336, 0.2819], ["O", "8d", 0.2135, 0.0488, 0.859]], "relaxed_in": "r²SCAN", "starting_structure": "a measured one from the Crystallography Open Database"}, "ground_state": {"method": "r²SCAN", "program": "dft", "energy_above_hull_meV_per_atom": 0, "magnetic_order": "none"}, "run_times": {"this_property": ["r²SCAN relaxation in a fixed cell for the elastic constants, 7 runs (36 atoms, 54 k-points): from 28 s (4 steps) to 2.7 min (7 steps) on 16 vCPUs (AMD EPYC), summing to 10 min."]}}